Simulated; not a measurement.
{"step": "Si–H → bare Si + H on a nearby anion", "site": "a dangling bond on Si, backed by two Si and one Ge (a centre of the Pb family)", "place": "0.9 Å into the Si₀.₅Ge₀.₅ from interface 1, strained Si₀.₅Ge₀.₅(001) under SiO₂", "stack": "SiO₂ on strained Si₀.₅Ge₀.₅(001)", "series": ["the step X–H → bare X + H on a nearby anion (X is the site's own atom), at the dangling bonds in a stack of SiO₂ on strained Si₀.₅Ge₀.₅(001)", "X–H → bare X + H on a nearby anion (X is the site's own atom), at the dangling bond that H106 leaves in a stack of SiO₂ on Si(001) (model 3), and in stacks of the same bonding, by the channel's share of Ge"], "model": "The clean cell has 208 atoms and is 10.9 × 10.9 Å in the plane. It repeats 18 Å of Si₀.₅Ge₀.₅ and 12 Å of amorphous SiO₂, with no vacuum. In the plane the Si₀.₅Ge₀.₅ has r²SCAN's lattice constant of Si (a = 5.444 Å). The alloy is ordered, but its atoms that bond to the film's anions are all Si, and so are those that bear H. Its band edges are those of a 16-atom cell, which in r²SCAN lay within 0.06 eV (about 10% of the gap) of the mean of six random 64-atom ones. The film is one small, fully bonded network of about 2.2 g/cm³, which stands in for the glass. The channel's atoms with one, two and three bonds to O number 2, 5 and 2 at interface 1, and 2, 5 and 0 at interface 2. The cell has the bonds of a model of SiO₂ on Si(001). That is one of 48 networks that were annealed by switching bonds under a model of springs, with six H atoms on chosen sorts of site. The learned potential PET-MAD relaxed the lowest, and r²SCAN chose among eight for a low energy, a clean gap, a small field in the channel and a usual density. The cell was aged until 47 anneals and pushes with PET-MAD proposed nothing that r²SCAN put 0.01 eV lower. r²SCAN then relaxed its atoms and its period. A real interface has many local structures, and this is only one. The disorder of so small a cell leaves a built-in field of about 0.5 V/nm in the film, in HSE06, which shifts its levels with depth.", "method": "Plane-wave PAW DFT in our DFT code, with waves that fade out about a cutoff of 510 eV and end at 561, the one k-point (¼, ¼, ¼) and 0.01 eV of Gaussian smearing. A model of springs sketched routes for this step, with its possible partners and the sides from which they meet. A learned potential followed those, and proposed 3 routes. The meta-GGA r²SCAN took a single point at each one's top, and relaxed the ends of the lowest 2, with all atoms free in a fixed lattice. It ran a climbing-image nudged elastic band of five inner images on 1 of them. The screened hybrid HSE06 then relaxed that route's ends and band again. The values in the double range-separated hybrid HISS are single points on HSE06's structures. The values in the GGA RPBE are single points on r²SCAN's structures. The periodic images of each stage's fitted dipole are removed by this study's own model of layered dielectrics. Every functional's start, top and end were solved with a search for lower electronic states. This is one step at one site of one model, and another mechanism can be lower. The energies have no vibrations, tunnelling or temperature.", "known_errors": "Against 10 measured activation energies of H₂'s reaction with dangling bonds and of the H's loss, with zero-point terms, HSE06 was 0.35 eV off on average (16% of their size). That missed our marks, but beat predicting no change between like cases. The others' mean misses were: HISS 0.36 eV (17%), r²SCAN 0.39 eV (18%). At the Si and Ge of a channel, its barriers counted from H₂ in the gas were on average 0.33 eV too low (21%), and its energies to free an H atom 0.48 eV too high (18%). Some of the measured barriers count from H₂ dissolved in the oxide, which could move that first error by 0.1 eV (6%) either way. Those are all in Si, SiGe, SiC or SiO₂, and no other material's, passivant's or step's energy was checked. In 162 cases drawn at random, a wider search from another seed found a top over 0.1 eV lower in r²SCAN for 11, by up to 1.05 eV (65% of its barrier). In 124 cases, VASP's r²SCAN barrier on the same structures differed by 0.01 eV on average (0.9%).", "conventions": "The reaction energy is the end's less the start's. Each is this route's own local minimum, with the reactants or the products side by side, and their lowest form can lie well under it. Atoms keep their numbers in the clean stack, but for added ones and the site's own H, which follow those, and z runs across the layers. Each near atom is given in one periodic image, so a bond may cross the cell's edge. An IAO charge is an atom's charge in our DFT code's intrinsic atomic orbitals.", "bonds_in_HSE06": {"broken": ["Si100–H209"], "formed": ["O108–H209"]}, "barrier_eV": {"HSE06": 2.05, "HISS": 2.33, "r²SCAN": 2.05, "RPBE": 1.8}, "reverse_barrier_eV": {"HSE06": 0.1, "HISS": 0.15, "r²SCAN": 0.04, "RPBE": 0.03}, "reaction_energy_eV": {"HSE06": 1.96, "HISS": 2.18, "r²SCAN": 2.0, "RPBE": 1.77}, "agreement_of_the_functionals": {"spread_of_the_barrier": "0.53 eV, or 26% of HSE06's barrier", "all_give_the_reaction_energy_one_sign": true}, "paths": {"HSE06": {"distance_along_it_angstrom": [0.0, 0.46, 1.01, 1.53, 2.03, 2.34, 2.74], "uncorrected_energy_eV": [0.0, 0.04, 0.29, 1.04, 2.05, 1.98, 1.96], "lengths_angstrom": {"Si100–H209": [1.49, 1.49, 1.5, 1.6, 2.04, 2.33, 2.56], "O108–H209": [3.12, 2.88, 2.42, 1.84, 1.19, 1.04, 1.01]}}, "r²SCAN": {"distance_along_it_angstrom": [0.0, 0.35, 0.79, 1.19, 1.63, 2.05, 2.61], "uncorrected_energy_eV": [0.0, 0.02, 0.15, 0.47, 1.32, 2.05, 2.0], "lengths_angstrom": {"Si100–H209": [1.49, 1.49, 1.49, 1.51, 1.69, 2.1, 2.53], "O108–H209": [3.1, 2.93, 2.61, 2.22, 1.7, 1.16, 1.02]}}}, "hydrogen's_vibrations_in_r²SCAN": {"moving_atoms_with_all_others_held": ["H209"], "harmonic_modes_per_cm": {"start": [584, 614, 2144], "top": ["640i", 1013, 1200], "end": [772, 1155, 2604]}, "zero_point_energy_to_add_eV": {"barrier": {"H": -0.07, "D": -0.05}, "reverse_barrier": {"H": -0.144, "D": -0.102}, "reaction_energy": {"H": 0.074, "D": 0.052}}}, "rates": {"about": "Estimates as (kT/h) exp(−barrier/kT), with any zero-point term above, and with no entropy or tunnelling. They are for atoms that already lie as at that end, so the supply of a reactant isn't in them. A barrier under 0.15 eV has none, nor has a path with no top between its ends, or an end that is held or that lies over a dip. The isotope ratio is from the harmonic partition functions of the modes above. An error of 0.1 eV is a factor of 18 at 125 °C, and of 6 at 400 °C.", "forward at 125 °C": {"log10_per_second": {"HSE06": -12.1, "HISS": -15.7, "r²SCAN": -12.1, "RPBE": -9.0}, "spread_in_decades": 6.7, "rate_over_that_with_D_for_every_moving_H": 2.1}, "forward at 400 °C": {"log10_per_second": {"HSE06": -1.7, "HISS": -3.8, "r²SCAN": -1.7, "RPBE": 0.2}, "spread_in_decades": 4.0, "rate_over_that_with_D_for_every_moving_H": 1.7}}, "electrons_in_HSE06": {"gap of Si₀.₅Ge₀.₅, eV": 0.74, "start": {"iao_charges": {"H209": -0.06, "Si100": 0.06, "O108": -0.89}}, "top": {"iao_charges": {"H209": 0.26, "Si100": -0.25, "O108": -0.75}}, "end": {"iao_charges": {"H209": 0.38, "Si100": -0.34, "O108": -0.72}, "localised orbitals over the valence edge of Si₀.₅Ge₀.₅": [{"eV": -0.71, "spin": "both", "filling": 1.0, "largest_shares": {"Si100": 0.16, "H209": 0.04, "Si105": 0.04, "Ge103": 0.04}}]}}, "ends_in_HSE06": {"start": [{"atom": "H209", "bonds_angstrom": {"Si100": 1.488}}, {"atom": "Si100", "bonds_angstrom": {"H209": 1.488, "Si105": 2.301, "Si92": 2.318, "Ge93": 2.396}, "bond_angles_degrees": [99.8, 107.7, 110.3, 111.0, 112.3, 115.1]}, {"atom": "O108", "bonds_angstrom": {"Si97": 1.627, "Si90": 1.687}, "bond_angles_degrees": [118.9]}], "end": [{"atom": "H209", "bonds_angstrom": {"O108": 1.007}}, {"atom": "Si100", "bonds_angstrom": {"Si105": 2.319, "Si92": 2.357, "Ge93": 2.425}, "bond_angles_degrees": [91.5, 101.2, 101.5]}, {"atom": "O108", "bonds_angstrom": {"H209": 1.007, "Si97": 1.741, "Si90": 1.889}, "bond_angles_degrees": [106.0, 106.7, 112.9]}]}, "near_atoms_in_HSE06_angstrom": {"start": {"H209": [0.08, -1.31, 0.3], "O108": [-0.69, 1.69, -0.05], "Si100": [1.0, -2.26, -0.39], "Si97": [-2.19, 1.04, -0.03], "O107": [-1.91, -0.09, -1.16], "Si90": [0.03, 2.03, -1.54], "O197": [-2.66, 0.27, 1.31], "Ge93": [2.63, -0.97, -1.57], "Ge82": [1.19, 0.43, -2.92], "O203": [2.04, 3.0, 0.87], "Si89": [-2.94, -1.14, -1.89], "Si98": [1.25, 3.63, -0.4], "Si92": [-0.18, -3.69, -1.78], "Si105": [2.36, -3.3, 1.15], "O174": [2.95, -2.0, 1.99], "Si83": [-1.52, -2.41, -3.19], "O177": [-2.3, 1.65, 3.44], "Si81": [-1.39, 3.11, -3.11], "Si102": [-3.8, 2.64, -0.53], "O208": [0.09, 4.67, 0.15], "O200": [1.79, -4.32, 2.31], "Si99": [-1.15, -5.28, -0.36]}, "top, those over 0.1 Å from the start": {"H209": [0.0, 0.0, 0.0], "O108": [-0.43, 1.11, -0.05], "Si100": [0.83, -1.85, -0.26], "O107": [-2.08, -0.06, -1.26], "Si90": [0.13, 1.9, -1.57], "Ge82": [1.3, 0.38, -2.99], "Si89": [-3.01, -1.19, -1.97], "Si92": [-0.09, -3.55, -1.64], "Si105": [2.22, -3.13, 1.11], "Si102": [-3.65, 2.69, -0.45], "O200": [1.64, -4.18, 2.25]}, "end, those over 0.1 Å from the start": {"H209": [-0.08, 0.46, 0.18], "O108": [-0.54, 1.35, 0.01], "Si100": [0.79, -1.92, -0.19], "O107": [-2.03, -0.02, -1.23], "Si90": [0.12, 1.99, -1.65], "Ge82": [1.29, 0.37, -2.97], "Si92": [-0.07, -3.57, -1.64], "Si105": [2.25, -3.18, 1.1], "Si102": [-3.73, 2.73, -0.49], "O200": [1.7, -4.24, 2.26]}}, "run_times": ["r²SCAN relaxation in our DFT code (208 atoms): 57 s on 16 vCPUs (AMD EPYC).", "r²SCAN single point with a search for lower states in our DFT code, 4 runs (208 atoms): 104 to 361 s each on 16 vCPUs (AMD EPYC, Intel Xeon).", "sketches of the reaction's routes from a model of springs: 4 s on 2 vCPUs (AMD EPYC).", "searches for saddles and their ends with a learned potential, and not DFT (208 atoms): 23 s on one shared H100.", "r²SCAN single point in our DFT code, 3 runs (208 atoms): 54 to 77 s each on 16 vCPUs (Intel Xeon).", "r²SCAN relaxation of a reaction's end in our DFT code, 4 runs (208 atoms): 39 to 106 s each on 16 vCPUs (AMD EPYC, Intel Xeon).", "r²SCAN elastic band in our DFT code (208 atoms): 819 s on 16 vCPUs (AMD EPYC).", "HSE06 relaxation in our DFT code (208 atoms): 292 s on 16 vCPUs (AMD EPYC).", "HSE06 single point with a search for lower states in our DFT code (208 atoms): 31 s on one H200.", "HSE06 relaxation of a reaction's end in our DFT code, 2 runs (208 atoms): 357 to 677 s each on 16 vCPUs (AMD EPYC, Intel Xeon).", "HSE06 elastic band in our DFT code (208 atoms): 1,382 s on 32 vCPUs (AMD EPYC).", "HSE06 single point with a search for lower states in our DFT code, 3 runs (208 atoms): 552 to 682 s each on 32 vCPUs (AMD EPYC).", "HISS single point with a search for lower states in our DFT code, 3 runs (208 atoms): 516 to 1,774 s each on 32 vCPUs (AMD EPYC, Intel Xeon).", "HISS single point with a search for lower states in our DFT code (208 atoms): 64 s on one H100.", "RPBE single point with a search for lower states in our DFT code, 4 runs (208 atoms): 84 to 112 s each on 16 vCPUs (AMD EPYC).", "r²SCAN displacements of hydrogen in our DFT code, 3 runs (208 atoms): 192 to 303 s each on 16 vCPUs (AMD EPYC, Intel Xeon)."]}